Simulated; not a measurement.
{"formula": "Zn2TeS", "space_group": "Cm", "property": "point defect", "of": {"defect": "S vacancy", "site": ["S", "2a", 0.921, 0, 0.275]}, "method": {"name": "DD-RSH-CAM supercell at one k-point, with the atoms held where r²SCAN left them after a search in PBEsol, and corrected for its size", "program": "VASP 6.6.1, with our DFT code for the band gap and the permittivities, and pydefect 0.10.1 for the correction", "known_error": "Seven anion vacancies' levels were 0.2 eV from measured ones on average."}, "notes": ["VASP then ran DD-RSH-CAM on six of the defect's structures and on the perfect cell, with the atoms held. Those are the states that were stable in r²SCAN or might become so, and the hybrid hasn't tested any other charge. The valence-band top is the perfect cell's highest level, moved by r²SCAN's step from its k-point to the true top, and the gap of 2.5 eV is DD-RSH-CAM's by our DFT code. These values leave out spin–orbit coupling, which narrows the ground state's gap by 0.10 eV. DD-RSH-CAM's share of exact exchange falls from 100% at short range to 15% at long range, which is the inverse of the crystal's electronic permittivity, and is half way between at 0.4 Å.", "Only the nearest neighbours are listed, so longer bonds may be left out.", "The remaining notes are on the crystal's structure and ground state.", "The gap in r²SCAN is typically 20 to 30% too narrow, by our tests."], "values": {"host_band_gap_eV": 2.54, "stable_charges": [2, 0, -2], "further_charges_may_be_stable": true, "transition_levels": [{"charges": "+2/0", "above_valence_band_eV": 1.05, "below_conduction_band_eV": 1.49}, {"charges": "0/-2", "above_valence_band_eV": 1.95, "below_conduction_band_eV": 0.58}]}, "structure": {"cell": {"a": 13.464, "b": 4.078, "c": 7.037, "beta": 100.39}, "sites": [["Zn", "2a", 0, 0, 0], ["Zn", "2a", 0.2278, 0, 0.748], ["Zn", "2a", 0.4718, 0, 0.4433], ["Zn", "2a", 0.7437, 0, 0.2031], ["Te", "2a", 0.4256, 0, 0.7915], ["Te", "2a", 0.6692, 0, 0.5256], ["S", "2a", 0.1784, 0, 0.0482], ["S", "2a", 0.921, 0, 0.275]], "relaxed_in": "r²SCAN", "starting_structure": "a calculated one from the Alexandria database"}, "ground_state": {"method": "r²SCAN", "program": "our DFT code", "energy_above_hull_meV_per_atom": 50, "magnetic_order": "none"}, "notes_on_the_results": {"notes": ["Charges from +2 to −4 were calculated, in a supercell of 48 atoms whose images lie 10.7 Å apart. There, at one mean-value k-point, away from Γ, VASP relaxed 20 defect structures with PBEsol, and then, with r²SCAN, the best at each charge that the defect held. A relaxation stops, often at its first step in the second functional, once it is predicted to gain under 4 meV more in the first or 8 meV in the second, and that gain is counted. One that runs out of steps may have up to 50 meV left. The size correction (after Kumagai and Oba) uses a static permittivity of 9.8 to 10.2 by axis. Of two sites it is on the one that is lowest at a charge of +2, by 0.11 eV in PBEsol. Its other charges were started only there, and on another site its levels may differ.", "As the Fermi level rises through the gap, the defect's charge goes from +2 to 0, then −2. (+2/0) lies 1.05 eV above the valence-band top and 1.49 eV below the conduction-band bottom. It takes more than one electron at once (negative U), and there the charge +1 lies 0.49 eV higher. (0/−2) lies 1.95 eV above the valence-band top and 0.58 eV below the conduction-band bottom. It takes more than one electron at once, but there the charge −1 lies 0.05 eV higher, so near that a negative U isn't shown.", "Counting from the valence-band top, the study from r²SCAN's energies, in HSE06's gap of 2.1 eV, has (+2/0) at 0.86 eV; (0/−2) at 1.48 eV. That puts (+2/0) 1.24 eV and (0/−2) 0.63 eV below HSE06's conduction-band bottom.", "At a charge of +2, its 4 nearest Zn (at first 2.35 to 2.39 Å away) move about 0.7 Å outwards. At a charge of 0, its 4 nearest Zn (at first 2.35 to 2.39 Å away) move by up to 0.8 Å outwards and 0.6 Å inwards. At a charge of −2, one Zn atom nearby moves 1.2 Å, and then has 1 Zn at 2.39 Å, 1 S at 2.48 Å and 1 Te at 2.75 Å, while one other Zn atom moves 0.9 Å towards the site."]}, "run_times": {"this_property": ["Our DFT code, r²SCAN DFPT permittivity and Born charges with their ground state (8 atoms, 80 k-points, 640-point k-mesh for the density and further k-points of its own for the field's response): 1.8 min on 16 vCPUs (AMD EPYC).", "Our DFT code, RPA@r²SCAN dielectric matrix at one q-point with its ground state (8 atoms, 4 k-points, 793 empty bands, 150 eV screening cutoff): 16 s on 16 vCPUs (AMD EPYC).", "Our DFT code, DD-RSH-CAM single point (8 atoms, 64 k-points): 97 s on 16 vCPUs (AMD EPYC).", "Our DFT code, DD-RSH-CAM's screened stand-in single point with band energies (8 atoms, 64 k-points, bands at 1 k-point): 1.7 min on 16 vCPUs (AMD EPYC).", "Our DFT code, r²SCAN single point (8 atoms, 60 k-points): 5 s on 4 vCPUs (Intel Xeon 6975P-C).", "Our DFT code, HSE06 single point with band energies (8 atoms, 64 k-points, bands at 1 k-point): 79 s on 16 vCPUs (AMD EPYC).", "Our DFT code, r²SCAN single point with band energies (8 atoms, 96 k-points, bands at 4 k-points): 18 s on 4 vCPUs (Intel Xeon Platinum 8488C).", "Our DFT code, r²SCAN DFPT Γ-point phonons, permittivity and Born charges with their ground state (8 atoms, 80 k-points, 640-point k-mesh for the density and further k-points of its own for the field's response): 95 s on 16 vCPUs (AMD EPYC).", "pydefect, finite-size charge corrections, 33 runs: 2 to 4 s each on 4 vCPUs, summing to 78 s.", "Its runs, timed or not, include those on the perfect crystal, and the semilocal search for the defect's structures."]}}